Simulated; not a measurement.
{"formula": "Sc4AsP2Se", "space_group": "P2/m", "property": "optical response and colour of a metal", "method": {"name": "r²SCAN", "program": "dft", "known_error": "In our tests on 21 metals, its reflectance near 633 nm missed the measured one by 4 percentage points in the median, but by 19 to 28 in copper, TiN and AuAl₂, and in an earlier test by 38 in VN."}, "notes": ["The spectrum is that of independent particles, without local fields or spin–orbit coupling. The free electrons' damping isn't calculated, but taken as 0.1 eV. The transitions between bands are smeared by 0.1 eV, and their lifetimes, which would smooth peaks and dips, are left out.", "A reflectance is a flat surface's at normal incidence, and the colour is that of its mirror reflection in daylight. They and ε are means over polarisations. The film is free-standing and has that mean ε, and the sunlight is AM1.5G. The sphere is far smaller than the wavelength, and a value for a range is a mean over photon energy.", "The lowest plasmon is taken as the first energy at which ε₁ rises through zero with an ε₂ under 2, or under 5 if that zero is sharp. The strongest peak of energy loss can lie far higher. Over 8 eV ε₁ often grazes zero, so the plasmon can be many eV wide, and another zero could have counted. Its energy hasn't been tested against measurement."], "structure": {"cell": {"a": 6.594, "b": 3.804, "c": 6.614, "beta": 109.34}, "sites": [["Sc", "2m", 0.2399, 0, 0.7342], ["Sc", "2n", 0.2496, 0.5, 0.2611], ["As", "1a", 0, 0, 0], ["P", "1f", 0, 0.5, 0.5], ["P", "1g", 0.5, 0, 0.5], ["Se", "1e", 0.5, 0.5, 0]], "relaxed_in": "r²SCAN", "starting_structure": "a calculated one from the Alexandria database"}, "values": {"unscreened_plasma_energy_of_free_electrons_eV": 3.87, "least_unscreened_plasma_energy_over_polarisations_eV": 3.75, "polarisation_of_plasmon_and_onset": "none, as they are those of the mean ε", "lowest_plasmon_eV": 17.97, "interband_onset_eV": null, "reflectance_percent": {"450 nm": 38, "550 nm": 36, "633 nm": 34, "650 nm": 34}, "permittivity_at_633_nm": {"ε1": 8.6, "ε2": 8.7}, "interband_ε2": {"0.5 eV": 2.6, "0.75 eV": 0.87, "1 eV": 2.4, "1.25 eV": 5.1, "1.5 eV": 7.6, "2 eV": 8.6, "3 eV": 11, "5 eV": 9.6}, "colour_CIELAB": {"L*": 66, "a*": -1, "b*": -2, "C*": 2}, "sunlight_absorbed_by_an_opaque_piece_percent": 61, "daylight_through_a_10_nm_film_percent": 40, "width_of_hyperbolic_range_eV": 0.0, "absorption_of_a_small_sphere_in_water_um2_per_um3": {"400 to 700 nm": 12, "700 to 1350 nm": 7.9}, "mean_interband_ε2_from_800_to_2500_nm": 3.5}, "ground_state": {"method": "r²SCAN", "program": "dft", "energy_above_hull_meV_per_atom": 5, "magnetic_order": "none"}, "notes_on_the_results": {"notes": ["The free electrons' plasma energy is 3.87 eV (4.0 along b, 3.9 at 10° from a and 3.8 at 30° from c). The mean ε₁ first rises through zero at 0.98 eV, but with an ε₂ of 3.8 that is too damped to count as a plasmon. With such a loss a zero counts only if its width is under a fifth of its energy, and this one's width is 0.21 eV, which depends on the assumed damping. The lowest zero that is sharp, or has little loss, is the plasmon at 17.97 eV.", "Up to 8 eV, the mean ε₂ of the transitions between bands has local peaks of 11 at 2.9 eV and 6.5 at 7.2 eV. It is already over 1 at 0.3 eV, the lowest energy that is looked at, so no onset is given. A clear window, in which it stays under 1 just above the plasmon, is looked for only where the plasmon lies under 5 eV.", "Between 0.5 and 5 eV, a small sphere of it in water absorbs with its most prominent peak at 0.89 eV, where its cross-section for each volume is 24 μm² per μm³ and ε is −4.0 + 3.5i for the polarisation that absorbs most. By 5 eV that cross-section has risen further, to 47. The sphere's plasmon needs ε₁ near −3.5 and a small ε₂.", "From 6.21 eV to 6.59 eV, ε₁ is negative for one polarisation and positive for another, and that is the widest of several such stretches. But to count as hyperbolic it has to be larger in size than ε₂ in both, and no such range is 0.05 eV wide. Within that stretch it comes nearest at 6.43 eV, where ε is −0.60 + 5.2i along b and 0.63 + 5.6i at 41° from c."]}, "run_times": {"this_property": ["r²SCAN single point with independent-particle optics (8 atoms, 384 k-points, 66 empty bands, k·p interpolation between the k-points): 84 min on 4 vCPUs (AMD EPYC)."]}}